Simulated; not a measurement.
{"material": "amorphous Ge₀.₆Al₀.₄O₁.₈ on 4H-SiC", "family": "amorphous insulators on GaN and silicon carbide", "design": {"channel": "4H-SiC", "host": "Ge", "guest": "Al", "share": 0.4, "nitrogen": 0}, "what": "one periodic stack of amorphous Ge₀.₆Al₀.₄O₁.₈ and 4H-SiC(0001), with two interfaces", "formula": "Al16C120Ge24H24O84Si120", "method": "Quenched from the melt with the learned potential PET-MAD, and partly relaxed in r²SCAN with the channel's inner planes held. The barriers use this stack's line-up, HSE06 edges for the channel, and dielectric-dependent PBE0 edges for the vibrating glass. The channel is two mirrored halves, whose backs are capped with hydrogen and face each other across a gap.", "check_against_measurements": {"summary": "Barriers for holes were compared with 18 photoemission values from three groups, mostly of simple oxides on GaN. A change of insulator within one group's values was 0.63 eV off, against 1.03 eV for predicting no change, but among the metal oxides alone it was hardly better than predicting no change. Barriers for electrons failed the same check (1.6 eV off, no better than no change), and oxynitrides, the interface's own dipole and the other properties are unchecked.", "properties": {"barrier for holes": {"bar": "missed, with an error in a change of 0.63 eV, where 0.5 was allowed and predicting no change gives 1.03", "least_change_taken_as_resolved": "0.65 eV"}}, "failed": {"barrier for electrons": "an error in a change of 1.63 eV, against a bar of 0.50 and 1.60 for predicting no change"}}, "known_limit": "Against 12 measured cases on GaN and SiC, ten of this method's conduction edges were within about 0.8 eV, as often high as low. MgO's was about 3 eV too low, and that of an oxide of Al and Ti 1.5 eV too high. So a change in the barrier for electrons between insulators was no better than predicting none.", "caveats": ["By our own rule, a cell is partly crystallised if its cations' strongest Bragg peak is over half a perfect crystal's. Glassy ones have 0.15 to 0.4 of it, and some lie between.", "The hybrid's gaps of these glasses can miss those of real films by about 2 eV either way. Silica's is 9.9 eV against a measured 8.9 (Afanas'ev and Stesmans, 2000), and MgO's barriers on GaN are 2.3 eV for holes and 0.1 for electrons, against a measured 1.2 and 2.8 (Supardan and colleagues, 2019)."], "quench_ps": 14.4, "partly_crystallised": false, "strongest_bragg_peak_of_the_cations": 0.258, "barriers_ev": {"electrons": -0.607, "holes": 4.134}, "r2scan_gap_at_one_k_point_ev": 1.683, "largest_force_left_ev_angstrom": 0.098, "structure_from_learned_potential": {"lattice_angstrom": [[9.228, 5.328, 0.0], [-9.228, 5.328, 0.0], [0.0, 0.0, 46.685]], "sites_fractional": [["Si", 0.0019, 0.5024, 0.5855], ["Si", 0.1695, 0.8323, 0.5858], ["Si", 0.0021, 0.0035, 0.5855], ["Si", 0.1695, 0.3362, 0.5858], ["Si", 0.3336, 0.667, 0.5859], ["Si", 0.3314, 0.1668, 0.5862], ["Si", 0.4974, 0.5027, 0.5879], ["Si", 0.6719, 0.8386, 0.5874], ["Si", 0.4968, 0.0061, 0.5902], ["Si", 0.6774, 0.3458, 0.5901], ["Si", 0.8378, 0.6724, 0.5851], ["Si", 0.8332, 0.1635, 0.589], ["C", 0.1685, 0.6676, 0.572], ["C", 0.3333, 0.0017, 0.573], ["C", 0.1677, 0.1695, 0.5726], ["C", 0.3345, 0.502, 0.5724], ["C", 0.5019, 0.8386, 0.5753], ["C", 0.5034, 0.3364, 0.5758], ["C", 0.6661, 0.668, 0.574], ["C", 0.8358, 0.0024, 0.5727], ["C", 0.6686, 0.1716, 0.5765], ["C", 0.8362, 0.5042, 0.5726], ["C", 0.0048, 0.8383, 0.5729], ["C", 0.9992, 0.3322, 0.5742], ["Si", 0.167, 0.6669, 0.5324], ["Si", 0.3336, 0.0002, 0.5331], ["Si", 0.1667, 0.167, 0.5326], ["Si", 0.3337, 0.5003, 0.5327], ["Si", 0.5005, 0.835, 0.534], ["Si", 0.5012, 0.334, 0.5341], ["Si", 0.6659, 0.6666, 0.5334], ["Si", 0.8335, 0.0006, 0.5329], ["Si", 0.6668, 0.1677, 0.5346], ["Si", 0.8331, 0.5, 0.5328], ["Si", 0.0011, 0.8344, 0.5327], ["Si", 0.9993, 0.3325, 0.5334], ["C", 0.1667, 0.5, 0.5197], ["C", 0.3333, 0.8333, 0.5197], ["C", 0.1667, 1.0, 0.5197], ["C", 0.3333, 0.3333, 0.5197], ["C", 0.5, 0.6667, 0.5197], ["C", 0.5, 0.1667, 0.5197], ["C", 0.6667, 0.5, 0.5197], ["C", 0.8333, 0.8333, 0.5197], ["C", 0.6667, 1.0, 0.5197], ["C", 0.8333, 0.3333, 0.5197], ["C", 0.0, 0.6667, 0.5197], ["C", 0.0, 0.1667, 0.5197], ["Si", 0.1667, 0.5, 0.4791], ["Si", 0.3333, 0.8333, 0.4791], ["Si", 0.1667, 1.0, 0.4791], ["Si", 0.3333, 0.3333, 0.4791], ["Si", 0.5, 0.6667, 0.4791], ["Si", 0.5, 0.1667, 0.4791], ["Si", 0.6667, 0.5, 0.4791], ["Si", 0.8333, 0.8333, 0.4791], ["Si", 0.6667, 1.0, 0.4791], ["Si", 0.8333, 0.3333, 0.4791], ["Si", 0.0, 0.6667, 0.4791], ["Si", 0.0, 0.1667, 0.4791], ["C", 0.1667, 0.6667, 0.4656], ["C", 0.3333, 0.0, 0.4656], ["C", 0.1667, 0.1667, 0.4656], ["C", 0.3333, 0.5, 0.4656], ["C", 0.5, 0.8333, 0.4656], ["C", 0.5, 0.3333, 0.4656], ["C", 0.6667, 0.6667, 0.4656], ["C", 0.8333, 0.0, 0.4656], ["C", 0.6667, 0.1667, 0.4656], ["C", 0.8333, 0.5, 0.4656], ["C", 0.0, 0.8333, 0.4656], ["C", 0.0, 0.3333, 0.4656], ["Si", 0.1667, 0.6667, 0.4252], ["Si", 0.3333, 0.0, 0.4252], ["Si", 0.1667, 0.1667, 0.4252], ["Si", 0.3333, 0.5, 0.4252], ["Si", 0.5, 0.8333, 0.4252], ["Si", 0.5, 0.3333, 0.4252], ["Si", 0.6667, 0.6667, 0.4252], ["Si", 0.8333, 0.0, 0.4252], ["Si", 0.6667, 0.1667, 0.4252], ["Si", 0.8333, 0.5, 0.4252], ["Si", 0.0, 0.8333, 0.4252], ["Si", 0.0, 0.3333, 0.4252], ["C", 1.0, 0.5, 0.4118], ["C", 0.1667, 0.8333, 0.4118], ["C", 0.0, 0.0, 0.4118], ["C", 0.1667, 0.3333, 0.4118], ["C", 0.3333, 0.6667, 0.4118], ["C", 0.3333, 0.1667, 0.4118], ["C", 0.5, 0.5, 0.4118], ["C", 0.6667, 0.8333, 0.4118], ["C", 0.5, 1.0, 0.4118], ["C", 0.6667, 0.3333, 0.4118], ["C", 0.8333, 0.6667, 0.4118], ["C", 0.8333, 0.1667, 0.4118], ["Si", 1.0, 0.5, 0.3713], ["Si", 0.1667, 0.8333, 0.3713], ["Si", 0.0, 0.0, 0.3713], ["Si", 0.1667, 0.3333, 0.3713], ["Si", 0.3333, 0.6667, 0.3713], ["Si", 0.3333, 0.1667, 0.3713], ["Si", 0.5, 0.5, 0.3713], ["Si", 0.6667, 0.8333, 0.3713], ["Si", 0.5, 1.0, 0.3713], ["Si", 0.6667, 0.3333, 0.3713], ["Si", 0.8333, 0.6667, 0.3713], ["Si", 0.8333, 0.1667, 0.3713], ["C", 0.1667, 0.6667, 0.3578], ["C", 0.3333, 0.0, 0.3578], ["C", 0.1667, 0.1667, 0.3578], ["C", 0.3333, 0.5, 0.3578], ["C", 0.5, 0.8333, 0.3578], ["C", 0.5, 0.3333, 0.3578], ["C", 0.6667, 0.6667, 0.3578], ["C", 0.8333, 0.0, 0.3578], ["C", 0.6667, 0.1667, 0.3578], ["C", 0.8333, 0.5, 0.3578], ["C", 0.0, 0.8333, 0.3578], ["C", 0.0, 0.3333, 0.3578], ["H", 0.1667, 0.6667, 0.3348], ["H", 0.3333, 0.0, 0.3348], ["H", 0.1667, 0.1667, 0.3348], ["H", 0.3333, 0.5, 0.3348], ["H", 0.5, 0.8333, 0.3348], ["H", 0.5, 0.3333, 0.3348], ["H", 0.6667, 0.6667, 0.3348], ["H", 0.8333, 0.0, 0.3348], ["H", 0.6667, 0.1667, 0.3348], ["H", 0.8333, 0.5, 0.3348], ["H", 0.0, 0.8333, 0.3348], ["H", 0.0, 0.3333, 0.3348], ["Si", 0.9969, 0.4993, 0.9996], ["Si", 0.1619, 0.8315, 0.0017], ["Si", 0.0007, 0.0017, 0.001], ["Si", 0.1661, 0.3404, 0.9989], ["Si", 0.3322, 0.6725, 0.001], ["Si", 0.33, 0.1611, 0.9975], ["Si", 0.4989, 0.5086, 0.9979], ["Si", 0.6704, 0.8383, 0.0014], ["Si", 0.4994, 0.0031, 0.0], ["Si", 0.6629, 0.3338, 0.9984], ["Si", 0.8341, 0.6758, 0.9987], ["Si", 0.8311, 0.1692, 0.0015], ["C", 0.1632, 0.6654, 0.014], ["C", 0.3313, 0.9999, 0.014], ["C", 0.1681, 0.1714, 0.0115], ["C", 0.3319, 0.504, 0.0131], ["C", 0.5017, 0.8371, 0.0135], ["C", 0.4947, 0.335, 0.0111], ["C", 0.6663, 0.6692, 0.0136], ["C", 0.8352, 0.0038, 0.0141], ["C", 0.6656, 0.1695, 0.0141], ["C", 0.8314, 0.504, 0.0115], ["C", 0.9983, 0.836, 0.0148], ["C", 0.9993, 0.3351, 0.0138], ["Si", 0.1659, 0.666, 0.0541], ["Si", 0.3333, 0.0006, 0.0539], ["Si", 0.1677, 0.1679, 0.0531], ["Si", 0.3332, 0.5004, 0.0536], ["Si", 0.5003, 0.834, 0.054], ["Si", 0.4986, 0.3335, 0.0526], ["Si", 0.6665, 0.6665, 0.0537], ["Si", 0.8337, 0.0004, 0.0543], ["Si", 0.6663, 0.1673, 0.054], ["Si", 0.8328, 0.5008, 0.0529], ["Si", 0.9993, 0.8335, 0.0544], ["Si", 0.0002, 0.334, 0.054], ["C", 0.1667, 0.5, 0.0673], ["C", 0.3333, 0.8333, 0.0673], ["C", 0.1667, 1.0, 0.0673], ["C", 0.3333, 0.3333, 0.0673], ["C", 0.5, 0.6667, 0.0673], ["C", 0.5, 0.1667, 0.0673], ["C", 0.6667, 0.5, 0.0673], ["C", 0.8333, 0.8333, 0.0673], ["C", 0.6667, 1.0, 0.0673], ["C", 0.8333, 0.3333, 0.0673], ["C", 0.0, 0.6667, 0.0673], ["C", 0.0, 0.1667, 0.0673], ["Si", 0.1667, 0.5, 0.1079], ["Si", 0.3333, 0.8333, 0.1079], ["Si", 0.1667, 1.0, 0.1079], ["Si", 0.3333, 0.3333, 0.1079], ["Si", 0.5, 0.6667, 0.1079], ["Si", 0.5, 0.1667, 0.1079], ["Si", 0.6667, 0.5, 0.1079], ["Si", 0.8333, 0.8333, 0.1079], ["Si", 0.6667, 1.0, 0.1079], ["Si", 0.8333, 0.3333, 0.1079], ["Si", 0.0, 0.6667, 0.1079], ["Si", 0.0, 0.1667, 0.1079], ["C", 0.1667, 0.6667, 0.1214], ["C", 0.3333, 0.0, 0.1214], ["C", 0.1667, 0.1667, 0.1214], ["C", 0.3333, 0.5, 0.1214], ["C", 0.5, 0.8333, 0.1214], ["C", 0.5, 0.3333, 0.1214], ["C", 0.6667, 0.6667, 0.1214], ["C", 0.8333, 0.0, 0.1214], ["C", 0.6667, 0.1667, 0.1214], ["C", 0.8333, 0.5, 0.1214], ["C", 0.0, 0.8333, 0.1214], ["C", 0.0, 0.3333, 0.1214], ["Si", 0.1667, 0.6667, 0.1618], ["Si", 0.3333, 0.0, 0.1618], ["Si", 0.1667, 0.1667, 0.1618], ["Si", 0.3333, 0.5, 0.1618], ["Si", 0.5, 0.8333, 0.1618], ["Si", 0.5, 0.3333, 0.1618], ["Si", 0.6667, 0.6667, 0.1618], ["Si", 0.8333, 0.0, 0.1618], ["Si", 0.6667, 0.1667, 0.1618], ["Si", 0.8333, 0.5, 0.1618], ["Si", 0.0, 0.8333, 0.1618], ["Si", 0.0, 0.3333, 0.1618], ["C", 1.0, 0.5, 0.1752], ["C", 0.1667, 0.8333, 0.1752], ["C", 0.0, 0.0, 0.1752], ["C", 0.1667, 0.3333, 0.1752], ["C", 0.3333, 0.6667, 0.1752], ["C", 0.3333, 0.1667, 0.1752], ["C", 0.5, 0.5, 0.1752], ["C", 0.6667, 0.8333, 0.1752], ["C", 0.5, 1.0, 0.1752], ["C", 0.6667, 0.3333, 0.1752], ["C", 0.8333, 0.6667, 0.1752], ["C", 0.8333, 0.1667, 0.1752], ["Si", 1.0, 0.5, 0.2157], ["Si", 0.1667, 0.8333, 0.2157], ["Si", 0.0, 0.0, 0.2157], ["Si", 0.1667, 0.3333, 0.2157], ["Si", 0.3333, 0.6667, 0.2157], ["Si", 0.3333, 0.1667, 0.2157], ["Si", 0.5, 0.5, 0.2157], ["Si", 0.6667, 0.8333, 0.2157], ["Si", 0.5, 1.0, 0.2157], ["Si", 0.6667, 0.3333, 0.2157], ["Si", 0.8333, 0.6667, 0.2157], ["Si", 0.8333, 0.1667, 0.2157], ["C", 0.1667, 0.6667, 0.2292], ["C", 0.3333, 0.0, 0.2292], ["C", 0.1667, 0.1667, 0.2292], ["C", 0.3333, 0.5, 0.2292], ["C", 0.5, 0.8333, 0.2292], ["C", 0.5, 0.3333, 0.2292], ["C", 0.6667, 0.6667, 0.2292], ["C", 0.8333, 0.0, 0.2292], ["C", 0.6667, 0.1667, 0.2292], ["C", 0.8333, 0.5, 0.2292], ["C", 0.0, 0.8333, 0.2292], ["C", 0.0, 0.3333, 0.2292], ["H", 0.1667, 0.6667, 0.2522], ["H", 0.3333, 0.0, 0.2522], ["H", 0.1667, 0.1667, 0.2522], ["H", 0.3333, 0.5, 0.2522], ["H", 0.5, 0.8333, 0.2522], ["H", 0.5, 0.3333, 0.2522], ["H", 0.6667, 0.6667, 0.2522], ["H", 0.8333, 0.0, 0.2522], ["H", 0.6667, 0.1667, 0.2522], ["H", 0.8333, 0.5, 0.2522], ["H", 0.0, 0.8333, 0.2522], ["H", 0.0, 0.3333, 0.2522], ["O", 0.8058, 0.403, 0.8093], ["O", 0.4029, 0.3131, 0.742], ["O", 0.7675, 0.8826, 0.6734], ["Al", 0.7547, 0.9945, 0.7953], ["O", 0.9906, 0.4804, 0.7619], ["Ge", 0.4438, 0.6995, 0.7834], ["O", 0.2932, 0.9079, 0.9219], ["O", 0.7093, 0.3852, 0.6249], ["O", 0.7052, 0.0453, 0.7639], ["O", 0.4169, 0.2868, 0.7994], ["Al", 0.105, 0.2696, 0.6959], ["O", 0.9244, 0.9834, 0.8046], ["O", 0.0055, 0.9952, 0.9656], ["O", 0.3152, 0.7942, 0.8358], ["O", 0.0067, 0.6385, 0.6628], ["Al", 0.3064, 0.9816, 0.6425], ["O", 0.7151, 0.5679, 0.668], ["O", 0.1858, 0.3346, 0.6209], ["O", 0.3379, 0.6834, 0.9659], ["O", 0.2267, 0.2389, 0.9015], ["O", 0.4309, 0.7833, 0.7139], ["O", 0.7102, 0.3068, 0.7478], ["O", 0.8574, 0.6897, 0.6194], ["Al", 0.031, 0.9107, 0.7873], ["O", 0.8373, 0.1727, 0.9668], ["O", 0.0177, 0.9013, 0.9183], ["O", 0.1793, 0.5894, 0.9185], ["Ge", 0.2893, 0.9246, 0.8576], ["Ge", 0.8324, 0.5537, 0.6431], ["Ge", 0.7443, 0.2481, 0.8308], ["Ge", 0.8155, 0.4432, 0.7728], ["Ge", 0.1675, 0.1524, 0.6477], ["O", 0.3044, 0.1446, 0.6212], ["Ge", 0.9979, 0.4729, 0.7243], ["O", 0.7778, 0.5819, 0.766], ["Al", 0.4692, 0.7619, 0.839], ["O", 0.1015, 0.5281, 0.8163], ["O", 0.2726, 0.0359, 0.8309], ["Ge", 0.3655, 0.1837, 0.7672], ["Ge", 0.8097, 0.1473, 0.9308], ["O", 0.656, 0.1428, 0.9186], ["O", 0.4591, 0.0073, 0.8722], ["O", 0.4425, 0.0722, 0.7653], ["O", 0.3079, 0.7443, 0.7774], ["O", 0.5858, 0.7793, 0.8647], ["Ge", 0.6075, 0.1186, 0.7481], ["Ge", 0.3171, 0.6127, 0.698], ["Al", 0.1801, 0.9537, 0.9428], ["Al", 0.0434, 0.153, 0.9015], ["O", 0.9405, 0.8549, 0.7534], ["Ge", 0.3172, 0.7636, 0.9322], ["O", 0.1784, 0.0477, 0.7665], ["O", 0.2671, 0.3227, 0.6688], ["O", 0.4692, 0.0142, 0.6241], ["Al", 0.0704, 0.7345, 0.696], ["O", 0.0048, 0.1387, 0.6651], ["O", 0.7463, 0.27, 0.8669], ["Al", 0.5782, 0.1829, 0.8861], ["O", 0.2961, 0.8496, 0.6711], ["O", 0.2126, 0.5399, 0.6652], ["O", 0.8143, 0.7258, 0.8703], ["Al", 0.9817, 0.868, 0.8799], ["O", 0.2148, 0.3937, 0.7757], ["O", 0.8392, 0.7036, 0.9641], ["Al", 0.5165, 0.162, 0.9453], ["O", 0.488, 0.2328, 0.9128], ["O", 0.4992, 0.0102, 0.9655], ["O", 0.1559, 0.6298, 0.7108], ["Al", 0.5429, 0.6986, 0.9443], ["Ge", 0.8576, 0.8562, 0.9433], ["Ge", 0.8432, 0.9997, 0.6429], ["O", 0.3117, 0.6445, 0.6208], ["O", 0.3805, 0.5927, 0.8174], ["Ge", 0.8314, 0.6837, 0.7328], ["O", 0.6967, 0.8535, 0.6217], ["Ge", 0.3785, 0.9124, 0.7056], ["O", 0.4746, 0.7736, 0.9198], ["O", 0.004, 0.0132, 0.6215], ["O", 0.2042, 0.0299, 0.6661], ["Ge", 0.3308, 0.4847, 0.6445], ["O", 0.5828, 0.8394, 0.8057], ["O", 0.8219, 0.1325, 0.8231], ["O", 0.3223, 0.126, 0.9617], ["O", 0.2135, 0.8986, 0.7204], ["O", 0.678, 0.6729, 0.7171], ["O", 0.1295, 0.2859, 0.8325], ["O", 0.646, 0.3137, 0.9644], ["O", 0.0066, 0.516, 0.6201], ["Ge", 0.6661, 0.6943, 0.6797], ["O", 0.1823, 0.8203, 0.6211], ["Ge", 0.1825, 0.71, 0.8056], ["O", 0.4839, 0.2763, 0.8616], ["Al", 0.3449, 0.4363, 0.7486], ["O", 0.9684, 0.8253, 0.7036], ["O", 0.9085, 0.5789, 0.7161], ["Ge", 0.4399, 0.1966, 0.8281], ["O", 0.503, 0.5098, 0.8906], ["O", 0.9742, 0.3227, 0.7065], ["O", 0.1463, 0.819, 0.9675], ["O", 0.9865, 0.2907, 0.9162], ["O", 0.4697, 0.6168, 0.674], ["Al", 0.9798, 0.1134, 0.8344], ["Ge", 0.0888, 0.9766, 0.727], ["O", 0.8322, 0.1425, 0.6238], ["Ge", 0.6465, 0.6807, 0.8843], ["O", 0.4838, 0.6146, 0.7579], ["Al", 0.4103, 0.3222, 0.8937], ["O", 0.1163, 0.8322, 0.8697], ["O", 0.5423, 0.0711, 0.7123], ["O", 0.1658, 0.356, 0.9633], ["O", 0.8695, 0.0256, 0.9201], ["O", 0.5665, 0.1423, 0.8182], ["O", 0.4796, 0.5057, 0.6229], ["O", 0.9899, 0.0423, 0.8683], ["O", 0.1051, 0.1397, 0.7193], ["O", 0.6857, 0.8469, 0.9657], ["Al", 0.1585, 0.649, 0.6407], ["O", 0.6983, 0.7358, 0.921], ["Ge", 0.1961, 0.4335, 0.8102], ["Ge", 0.0953, 0.4418, 0.9413], ["O", 0.4995, 0.5409, 0.9638], ["O", 0.9937, 0.4862, 0.9644], ["O", 0.0722, 0.7822, 0.8012], ["O", 0.2611, 0.4488, 0.7167]]}, "structure_after_r2scan": {"lattice_angstrom": [[9.228, 5.328, 0.0], [-9.228, 5.328, 0.0], [0.0, 0.0, 46.685]], "sites_fractional": [["Si", 1.0, 0.499, 0.5853], ["Si", 0.1689, 0.8283, 0.5856], ["Si", 0.0013, 0.9988, 0.5851], ["Si", 0.1679, 0.3327, 0.5856], ["Si", 0.3326, 0.6629, 0.5859], ["Si", 0.3299, 0.1623, 0.5863], ["Si", 0.4965, 0.4981, 0.5878], ["Si", 0.6702, 0.8335, 0.5872], ["Si", 0.4972, 0.0026, 0.5897], ["Si", 0.6758, 0.34, 0.5895], ["Si", 0.8367, 0.6686, 0.5853], ["Si", 0.8325, 0.1585, 0.5895], ["C", 0.1675, 0.6637, 0.5721], ["C", 0.3328, 0.9984, 0.573], ["C", 0.1667, 0.166, 0.5727], ["C", 0.3339, 0.4986, 0.5725], ["C", 0.5009, 0.8346, 0.5754], ["C", 0.5017, 0.3319, 0.5758], ["C", 0.6653, 0.664, 0.5741], ["C", 0.8348, 0.9984, 0.5729], ["C", 0.6688, 0.1675, 0.5764], ["C", 0.8349, 0.501, 0.5725], ["C", 0.0039, 0.8342, 0.5729], ["C", 0.9977, 0.329, 0.5746], ["Si", 0.1669, 0.6663, 0.5324], ["Si", 0.3334, 0.9997, 0.533], ["Si", 0.1665, 0.1664, 0.5326], ["Si", 0.3336, 0.4998, 0.5327], ["Si", 0.5002, 0.8341, 0.5339], ["Si", 0.5008, 0.3331, 0.534], ["Si", 0.6658, 0.6658, 0.5333], ["Si", 0.8334, 0.0001, 0.5329], ["Si", 0.6671, 0.1669, 0.5345], ["Si", 0.8331, 0.4996, 0.5327], ["Si", 0.001, 0.8337, 0.5326], ["Si", 0.9989, 0.3318, 0.5335], ["C", 0.1667, 0.5, 0.5197], ["C", 0.3333, 0.8333, 0.5197], ["C", 0.1667, 1.0, 0.5197], ["C", 0.3333, 0.3333, 0.5197], ["C", 0.5, 0.6667, 0.5197], ["C", 0.5, 0.1667, 0.5197], ["C", 0.6667, 0.5, 0.5197], ["C", 0.8333, 0.8333, 0.5197], ["C", 0.6667, 1.0, 0.5197], ["C", 0.8333, 0.3333, 0.5197], ["C", 0.0, 0.6667, 0.5197], ["C", 0.0, 0.1667, 0.5197], ["Si", 0.1667, 0.5, 0.4791], ["Si", 0.3333, 0.8333, 0.4791], ["Si", 0.1667, 1.0, 0.4791], ["Si", 0.3333, 0.3333, 0.4791], ["Si", 0.5, 0.6667, 0.4791], ["Si", 0.5, 0.1667, 0.4791], ["Si", 0.6667, 0.5, 0.4791], ["Si", 0.8333, 0.8333, 0.4791], ["Si", 0.6667, 1.0, 0.4791], ["Si", 0.8333, 0.3333, 0.4791], ["Si", 0.0, 0.6667, 0.4791], ["Si", 0.0, 0.1667, 0.4791], ["C", 0.1667, 0.6667, 0.4656], ["C", 0.3333, 0.0, 0.4656], ["C", 0.1667, 0.1667, 0.4656], ["C", 0.3333, 0.5, 0.4656], ["C", 0.5, 0.8333, 0.4656], ["C", 0.5, 0.3333, 0.4656], ["C", 0.6667, 0.6667, 0.4656], ["C", 0.8333, 0.0, 0.4656], ["C", 0.6667, 0.1667, 0.4656], ["C", 0.8333, 0.5, 0.4656], ["C", 0.0, 0.8333, 0.4656], ["C", 0.0, 0.3333, 0.4656], ["Si", 0.1667, 0.6667, 0.4252], ["Si", 0.3333, 0.0, 0.4252], ["Si", 0.1667, 0.1667, 0.4252], ["Si", 0.3333, 0.5, 0.4252], ["Si", 0.5, 0.8333, 0.4252], ["Si", 0.5, 0.3333, 0.4252], ["Si", 0.6667, 0.6667, 0.4252], ["Si", 0.8333, 0.0, 0.4252], ["Si", 0.6667, 0.1667, 0.4252], ["Si", 0.8333, 0.5, 0.4252], ["Si", 0.0, 0.8333, 0.4252], ["Si", 0.0, 0.3333, 0.4252], ["C", 1.0, 0.5, 0.4118], ["C", 0.1667, 0.8333, 0.4118], ["C", 0.0, 0.0, 0.4118], ["C", 0.1667, 0.3333, 0.4118], ["C", 0.3333, 0.6667, 0.4118], ["C", 0.3333, 0.1667, 0.4118], ["C", 0.5, 0.5, 0.4118], ["C", 0.6667, 0.8333, 0.4118], ["C", 0.5, 1.0, 0.4118], ["C", 0.6667, 0.3333, 0.4118], ["C", 0.8333, 0.6667, 0.4118], ["C", 0.8333, 0.1667, 0.4118], ["Si", 1.0, 0.5, 0.3713], ["Si", 0.1667, 0.8333, 0.3713], ["Si", 0.0, 0.0, 0.3713], ["Si", 0.1667, 0.3333, 0.3713], ["Si", 0.3333, 0.6667, 0.3713], ["Si", 0.3333, 0.1667, 0.3713], ["Si", 0.5, 0.5, 0.3713], ["Si", 0.6667, 0.8333, 0.3713], ["Si", 0.5, 1.0, 0.3713], ["Si", 0.6667, 0.3333, 0.3713], ["Si", 0.8333, 0.6667, 0.3713], ["Si", 0.8333, 0.1667, 0.3713], ["C", 0.1667, 0.6667, 0.3578], ["C", 0.3333, 0.0, 0.3578], ["C", 0.1667, 0.1667, 0.3578], ["C", 0.3333, 0.5, 0.3578], ["C", 0.5, 0.8333, 0.3578], ["C", 0.5, 0.3333, 0.3578], ["C", 0.6667, 0.6667, 0.3578], ["C", 0.8333, 0.0, 0.3578], ["C", 0.6667, 0.1667, 0.3578], ["C", 0.8333, 0.5, 0.3578], ["C", 0.0, 0.8333, 0.3578], ["C", 0.0, 0.3333, 0.3578], ["H", 0.1667, 0.6667, 0.3348], ["H", 0.3333, 0.0, 0.3348], ["H", 0.1667, 0.1667, 0.3348], ["H", 0.3333, 0.5, 0.3348], ["H", 0.5, 0.8333, 0.3348], ["H", 0.5, 0.3333, 0.3348], ["H", 0.6667, 0.6667, 0.3348], ["H", 0.8333, 0.0, 0.3348], ["H", 0.6667, 0.1667, 0.3348], ["H", 0.8333, 0.5, 0.3348], ["H", 0.0, 0.8333, 0.3348], ["H", 0.0, 0.3333, 0.3348], ["Si", 0.9962, 0.4977, 0.0004], ["Si", 0.1625, 0.8294, 0.0017], ["Si", 1.0, 0.9991, 0.0009], ["Si", 0.1654, 0.339, 0.9988], ["Si", 0.3339, 0.6703, 0.0013], ["Si", 0.33, 0.1588, 0.9976], ["Si", 0.4987, 0.5047, 0.9982], ["Si", 0.6692, 0.8355, 0.0021], ["Si", 0.4992, 0.0001, 0.0007], ["Si", 0.6633, 0.3311, 0.9986], ["Si", 0.8337, 0.6717, 0.9994], ["Si", 0.8312, 0.1662, 0.0015], ["C", 0.1646, 0.664, 0.0138], ["C", 0.3312, 0.9979, 0.014], ["C", 0.1675, 0.1694, 0.011], ["C", 0.3321, 0.5015, 0.0132], ["C", 0.5017, 0.835, 0.0139], ["C", 0.4954, 0.3326, 0.011], ["C", 0.6661, 0.6668, 0.0138], ["C", 0.8348, 0.0011, 0.0141], ["C", 0.6659, 0.1673, 0.0141], ["C", 0.8304, 0.5012, 0.0119], ["C", 0.9988, 0.8339, 0.0147], ["C", 0.9986, 0.3329, 0.0138], ["Si", 0.1662, 0.6658, 0.0541], ["Si", 0.3332, 0.0002, 0.054], ["Si", 0.1675, 0.1675, 0.0531], ["Si", 0.333, 0.4999, 0.0536], ["Si", 0.5004, 0.8337, 0.0543], ["Si", 0.4986, 0.3328, 0.0527], ["Si", 0.6664, 0.6661, 0.0539], ["Si", 0.8336, 0.9999, 0.0544], ["Si", 0.6664, 0.167, 0.054], ["Si", 0.8324, 0.5002, 0.0532], ["Si", 0.9994, 0.8332, 0.0544], ["Si", 0.0, 0.3334, 0.054], ["C", 0.1667, 0.5, 0.0673], ["C", 0.3333, 0.8333, 0.0673], ["C", 0.1667, 1.0, 0.0673], ["C", 0.3333, 0.3333, 0.0673], ["C", 0.5, 0.6667, 0.0673], ["C", 0.5, 0.1667, 0.0673], ["C", 0.6667, 0.5, 0.0673], ["C", 0.8333, 0.8333, 0.0673], ["C", 0.6667, 1.0, 0.0673], ["C", 0.8333, 0.3333, 0.0673], ["C", 0.0, 0.6667, 0.0673], ["C", 0.0, 0.1667, 0.0673], ["Si", 0.1667, 0.5, 0.1079], ["Si", 0.3333, 0.8333, 0.1079], ["Si", 0.1667, 1.0, 0.1079], ["Si", 0.3333, 0.3333, 0.1079], ["Si", 0.5, 0.6667, 0.1079], ["Si", 0.5, 0.1667, 0.1079], ["Si", 0.6667, 0.5, 0.1079], ["Si", 0.8333, 0.8333, 0.1079], ["Si", 0.6667, 1.0, 0.1079], ["Si", 0.8333, 0.3333, 0.1079], ["Si", 0.0, 0.6667, 0.1079], ["Si", 0.0, 0.1667, 0.1079], ["C", 0.1667, 0.6667, 0.1214], ["C", 0.3333, 0.0, 0.1214], ["C", 0.1667, 0.1667, 0.1214], ["C", 0.3333, 0.5, 0.1214], ["C", 0.5, 0.8333, 0.1214], ["C", 0.5, 0.3333, 0.1214], ["C", 0.6667, 0.6667, 0.1214], ["C", 0.8333, 0.0, 0.1214], ["C", 0.6667, 0.1667, 0.1214], ["C", 0.8333, 0.5, 0.1214], ["C", 0.0, 0.8333, 0.1214], ["C", 0.0, 0.3333, 0.1214], ["Si", 0.1667, 0.6667, 0.1618], ["Si", 0.3333, 0.0, 0.1618], ["Si", 0.1667, 0.1667, 0.1618], ["Si", 0.3333, 0.5, 0.1618], ["Si", 0.5, 0.8333, 0.1618], ["Si", 0.5, 0.3333, 0.1618], ["Si", 0.6667, 0.6667, 0.1618], ["Si", 0.8333, 0.0, 0.1618], ["Si", 0.6667, 0.1667, 0.1618], ["Si", 0.8333, 0.5, 0.1618], ["Si", 0.0, 0.8333, 0.1618], ["Si", 0.0, 0.3333, 0.1618], ["C", 1.0, 0.5, 0.1752], ["C", 0.1667, 0.8333, 0.1752], ["C", 0.0, 0.0, 0.1752], ["C", 0.1667, 0.3333, 0.1752], ["C", 0.3333, 0.6667, 0.1752], ["C", 0.3333, 0.1667, 0.1752], ["C", 0.5, 0.5, 0.1752], ["C", 0.6667, 0.8333, 0.1752], ["C", 0.5, 1.0, 0.1752], ["C", 0.6667, 0.3333, 0.1752], ["C", 0.8333, 0.6667, 0.1752], ["C", 0.8333, 0.1667, 0.1752], ["Si", 1.0, 0.5, 0.2157], ["Si", 0.1667, 0.8333, 0.2157], ["Si", 0.0, 0.0, 0.2157], ["Si", 0.1667, 0.3333, 0.2157], ["Si", 0.3333, 0.6667, 0.2157], ["Si", 0.3333, 0.1667, 0.2157], ["Si", 0.5, 0.5, 0.2157], ["Si", 0.6667, 0.8333, 0.2157], ["Si", 0.5, 1.0, 0.2157], ["Si", 0.6667, 0.3333, 0.2157], ["Si", 0.8333, 0.6667, 0.2157], ["Si", 0.8333, 0.1667, 0.2157], ["C", 0.1667, 0.6667, 0.2292], ["C", 0.3333, 0.0, 0.2292], ["C", 0.1667, 0.1667, 0.2292], ["C", 0.3333, 0.5, 0.2292], ["C", 0.5, 0.8333, 0.2292], ["C", 0.5, 0.3333, 0.2292], ["C", 0.6667, 0.6667, 0.2292], ["C", 0.8333, 0.0, 0.2292], ["C", 0.6667, 0.1667, 0.2292], ["C", 0.8333, 0.5, 0.2292], ["C", 0.0, 0.8333, 0.2292], ["C", 0.0, 0.3333, 0.2292], ["H", 0.1667, 0.6667, 0.2522], ["H", 0.3333, 0.0, 0.2522], ["H", 0.1667, 0.1667, 0.2522], ["H", 0.3333, 0.5, 0.2522], ["H", 0.5, 0.8333, 0.2522], ["H", 0.5, 0.3333, 0.2522], ["H", 0.6667, 0.6667, 0.2522], ["H", 0.8333, 0.0, 0.2522], ["H", 0.6667, 0.1667, 0.2522], ["H", 0.8333, 0.5, 0.2522], ["H", 0.0, 0.8333, 0.2522], ["H", 0.0, 0.3333, 0.2522], ["O", 0.8009, 0.3627, 0.8099], ["O", 0.3931, 0.2709, 0.7428], ["O", 0.7629, 0.8592, 0.6733], ["Al", 0.7465, 0.9498, 0.7954], ["O", 0.9832, 0.4447, 0.7623], ["Ge", 0.435, 0.654, 0.784], ["O", 0.297, 0.9018, 0.9213], ["O", 0.7093, 0.3747, 0.6243], ["O", 0.6937, 0.0002, 0.7645], ["O", 0.4005, 0.2367, 0.8004], ["Al", 0.0992, 0.2378, 0.6962], ["O", 0.9141, 0.9365, 0.8047], ["O", 0.9989, 0.9872, 0.9651], ["O", 0.3127, 0.7501, 0.8371], ["O", 0.0113, 0.6275, 0.6633], ["Al", 0.3109, 0.9703, 0.6422], ["O", 0.7234, 0.5512, 0.6681], ["O", 0.1807, 0.3283, 0.6207], ["O", 0.3526, 0.6858, 0.9658], ["O", 0.2215, 0.1976, 0.8996], ["O", 0.42, 0.7516, 0.715], ["O", 0.7014, 0.2641, 0.7496], ["O", 0.8563, 0.6814, 0.6199], ["Al", 0.022, 0.8648, 0.7877], ["O", 0.8355, 0.1609, 0.9668], ["O", 0.0304, 0.9026, 0.9166], ["O", 0.1748, 0.5871, 0.9198], ["Ge", 0.2875, 0.8803, 0.8596], ["Ge", 0.8404, 0.5416, 0.6416], ["Ge", 0.7378, 0.2057, 0.8309], ["Ge", 0.8079, 0.404, 0.7736], ["Ge", 0.1622, 0.1281, 0.6476], ["O", 0.3011, 0.1345, 0.6214], ["Ge", 0.9914, 0.439, 0.7247], ["O", 0.7669, 0.5404, 0.7663], ["Al", 0.466, 0.7161, 0.8395], ["O", 0.0957, 0.4846, 0.8176], ["O", 0.2665, 0.9886, 0.833], ["Ge", 0.3553, 0.1402, 0.7677], ["Ge", 0.8216, 0.1465, 0.9304], ["O", 0.6558, 0.1209, 0.9196], ["O", 0.4604, 0.9731, 0.8724], ["O", 0.4318, 0.0284, 0.7658], ["O", 0.2994, 0.699, 0.7787], ["O", 0.5908, 0.7393, 0.8638], ["Ge", 0.5982, 0.0763, 0.749], ["Ge", 0.3137, 0.5821, 0.6983], ["Al", 0.1901, 0.9518, 0.9429], ["Al", 0.0438, 0.072, 0.9017], ["O", 0.9308, 0.8128, 0.7542], ["Ge", 0.3178, 0.7562, 0.9322], ["O", 0.168, 0.0039, 0.7669], ["O", 0.2578, 0.2995, 0.6682], ["O", 0.4731, 0.0111, 0.6237], ["Al", 0.0582, 0.6988, 0.6979], ["O", 0.9988, 0.1119, 0.6661], ["O", 0.7409, 0.2291, 0.8668], ["Al", 0.5765, 0.1489, 0.8871], ["O", 0.3099, 0.8349, 0.6691], ["O", 0.213, 0.5247, 0.6652], ["O", 0.8098, 0.6718, 0.8749], ["Al", 0.9796, 0.8155, 0.8806], ["O", 0.207, 0.3516, 0.776], ["O", 0.8381, 0.696, 0.9644], ["Al", 0.5263, 0.1544, 0.9458], ["O", 0.4889, 0.2082, 0.9124], ["O", 0.4976, 0.0021, 0.9661], ["O", 0.1478, 0.5964, 0.7117], ["Al", 0.5322, 0.6891, 0.9452], ["Ge", 0.8433, 0.8451, 0.9458], ["Ge", 0.8384, 0.9836, 0.6428], ["O", 0.3087, 0.6366, 0.6208], ["O", 0.3737, 0.5465, 0.8182], ["Ge", 0.8186, 0.6447, 0.7332], ["O", 0.6936, 0.8431, 0.6217], ["Ge", 0.3741, 0.883, 0.7045], ["O", 0.4685, 0.757, 0.918], ["O", 0.0027, 0.0026, 0.6215], ["O", 0.2053, 0.0113, 0.6664], ["Ge", 0.3241, 0.4659, 0.6439], ["O", 0.5756, 0.7939, 0.806], ["O", 0.8139, 0.0878, 0.8232], ["O", 0.3227, 0.1216, 0.9618], ["O", 0.2054, 0.865, 0.7191], ["O", 0.6702, 0.642, 0.7172], ["O", 0.1195, 0.2384, 0.8324], ["O", 0.6481, 0.3093, 0.9644], ["O", 0.0025, 0.5147, 0.6203], ["Ge", 0.6652, 0.6704, 0.6793], ["O", 0.1835, 0.8138, 0.621], ["Ge", 0.1766, 0.6667, 0.8071], ["O", 0.4802, 0.2414, 0.8612], ["Al", 0.3348, 0.3945, 0.7484], ["O", 0.9576, 0.7904, 0.7045], ["O", 0.8987, 0.5422, 0.7167], ["Ge", 0.4318, 0.1508, 0.8289], ["O", 0.4965, 0.4766, 0.8919], ["O", 0.9677, 0.2884, 0.7073], ["O", 0.149, 0.8159, 0.9673], ["O", 0.9742, 0.3014, 0.9169], ["O", 0.4665, 0.5886, 0.6752], ["Al", 0.9707, 0.0654, 0.8345], ["Ge", 0.0786, 0.9415, 0.7272], ["O", 0.8316, 0.1318, 0.6245], ["Ge", 0.6443, 0.6452, 0.8867], ["O", 0.4759, 0.5704, 0.7585], ["Al", 0.4063, 0.2892, 0.893], ["O", 0.113, 0.7777, 0.8709], ["O", 0.5373, 0.0385, 0.713], ["O", 0.1636, 0.3576, 0.9633], ["O", 0.8732, 0.0179, 0.9196], ["O", 0.5606, 0.1017, 0.8178], ["O", 0.4771, 0.4969, 0.623], ["O", 0.9837, 0.9836, 0.8666], ["O", 0.0991, 0.1074, 0.7203], ["O", 0.682, 0.8398, 0.9657], ["Al", 0.1636, 0.6453, 0.6408], ["O", 0.6926, 0.7249, 0.9216], ["Ge", 0.1882, 0.3884, 0.8108], ["Ge", 0.0838, 0.437, 0.942], ["O", 0.5001, 0.5339, 0.9641], ["O", 0.9895, 0.4872, 0.9654], ["O", 0.0655, 0.738, 0.802], ["O", 0.2546, 0.4162, 0.7171]]}, "definitions": "The barrier for holes is the channel's valence edge less the insulator's, and that for electrons is the insulator's conduction edge less the channel's. By our own rule, the glass's valence edge passes over one filled level for every 20 anions, which in oxides usually puts it 0.2 to 0.7 eV under the highest, and with nitrogen can put it further. Its conduction edge passes over up to as many empty levels that are spread over fewer than ten atoms.", "run_times": ["r²SCAN and HSE06 on the channel's crystal (8 atoms): 8 s on 16 vCPUs (Intel Xeon).", "melt, quench and vibrations of the glass with PET-MAD, 6 runs (112 atoms): 2,410 to 2,509 s each on 4 vCPUs (AMD EPYC).", "r²SCAN relaxation of the glass in the DFT code, 6 runs (112 atoms): 117 to 485 s each on 16 vCPUs (AMD EPYC, Intel Xeon).", "levels of the glass in the DFT code, once with HSE06 and twice with dielectric-dependent PBE0, 6 runs (112 atoms): 287 to 1,444 s each on 16 vCPUs (AMD EPYC, Intel Xeon).", "melt and quench of the insulator on the channel with PET-MAD, 10 runs (292 atoms): 1,281 to 2,148 s each on 16 vCPUs (AMD EPYC, Intel Xeon).", "r²SCAN relaxation of the stack in the DFT code, 10 runs (388 atoms): 254 to 782 s each on 16 vCPUs (Intel Xeon)."]}